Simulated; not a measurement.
{"formula": "Cu3SbSe4", "space_group": "I-42m", "property": "the elastic constants, and the bulk, shear and Young's moduli, in HSE06", "method": {"name": "small strains in HSE06, starting from the crystal as relaxed in HSE06", "program": "dft", "run_in": "HSE06", "as_run": ["The DFT code strained the relaxed crystal in HSE06. Its stresses are corrected for a coarse k-mesh by runs of r²SCAN. r²SCAN has next to no gap there, so that correction is rough."], "in_general": "The crystal is relaxed in HSE06, with D3 dispersion if its ground state is in HSE06+D3 or has layers, chains or molecules, and strained slightly along each independent direction, in its magnetic order. Each cell's atoms are relaxed on a coarse k-mesh, and r²SCAN's change of stress on a fine one corrects for that, except in magnetic, correlated or nearly gapless insulators. The moduli are Hill's means at 0 K. The DFT code relaxes the crystal and each strained cell's atoms, and gives the stresses. Our own scripts combine them and fit the constants."}, "caution": "Some of these results are doubtful; see the notes after them.", "values": {"bulk_modulus_in_HSE06_in_GPa": 59, "shear_modulus_in_HSE06_in_GPa": 26, "Young's_modulus_in_HSE06_in_GPa": 69}, "structure": {"cell": {"a": 5.689, "c": 11.341}, "sites": [["Cu", "2a", 0, 0, 0], ["Cu", "4d", 0, 0.5, 0.25], ["Sb", "2b", 0, 0, 0.5], ["Se", "8i", 0.2432, 0.2432, 0.1306]], "relaxed_in": "HSE06", "starting_structure": "a measured one from the Crystallography Open Database"}, "notes_on_the_results": {"notes": ["The DFT code strained the relaxed crystal in HSE06. Its stresses are corrected for a coarse k-mesh by runs of r²SCAN. r²SCAN has next to no gap there, so that correction is rough.", "Elastic constants in GPa (atoms relaxed under strains of about 2%, x along a and y in the plane of a and b): C₁₁ = 79.7, C₁₂ = 48.7, C₁₃ = 48.5, C₃₃ = 81.6, C₄₄ = 36.8, C₆₆ = 37.6.", "A polycrystal, by Hill's mean: bulk modulus 59.2 GPa, shear modulus 26.4 GPa, Young's modulus 68.9 GPa, Poisson's ratio 0.31.", "With 147 k-points on the coarse mesh in place of 75, the bulk and shear moduli are 59.4 and 26.4 GPa, and single strains' stiffnesses move by up to 1%.", "Held at the hybrid's lattice and not its own, and with its atoms relaxed, r²SCAN gives a bulk modulus of 61.2 GPa and a shear modulus of 23.6 GPa."], "on_the_method": {"caveats": ["With 147 k-points on the coarse mesh in place of 75, the bulk and shear moduli are 59.4 and 26.4 GPa, and single strains' stiffnesses move by up to 1%."]}}, "run_times": {"this_calculation": ["r²SCAN relaxation in a fixed cell for the elastic constants, 5 runs (8 atoms, 12×12×12 k-mesh): from 69 s (4 steps) to 12 min (6 steps) on 16 vCPUs, summing to 29 min.", "HSE06 relaxation in a fixed cell for the elastic constants, 4 runs (8 atoms, 75 k-points): from 2.9 min (5 steps) to 16 min (6 steps) on 16 vCPUs (AMD EPYC), summing to 27 min.", "r²SCAN single point for the elastic constants, 8 runs (8 atoms): from 11 s (75 k-points) to 46 s (147 k-points) on 4 vCPUs (Intel Xeon), summing to 3.5 min.", "r²SCAN single point for the elastic constants, 4 runs (8 atoms, 12×12×12 k-mesh): 22 s to 2.0 min each on 16 vCPUs, summing to 3.9 min.", "HSE06 single point for the elastic constants, 4 runs (8 atoms, 147 k-points): 1.8 min to 7.2 h each on 16 vCPUs, summing to 7.4 h.", "Together these used 134 vCPU-hours."]}}